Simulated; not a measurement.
{"property": "core-level binding energies and their shifts (XPS)", "surface": "β-Si₃N₄(0001) with 6.0 NH₂ and 6.0 NH per nm²", "species": "What this step leaves on the surface.", "step": "First ligand exchange, on β-Si₃N₄(0001) with 6.0 NH₂ and 6.0 NH per nm²: SiH₂I₂ binds at N–H and loses I as HI", "equation": "N–H* + SiH₂I₂ → N–SiH₂I* + HI", "notation": "A star marks what is bound to the surface.", "molecules": ["SiH₂I₂, diiodosilane", "HI, hydrogen iodide"], "structure_from": "r²SCAN+rVV10 in our DFT code relaxed it, after a search with a learned potential. In that functional the step's energy is -0.16 eV, where a negative one is downhill. That doesn't show that the step occurs, and the product may have lower forms.", "series": ["Core levels after a step on several surfaces: SiH₂I₂ binds at X–H and loses I as HI, changing the surface", "Core levels after a step on β-Si₃N₄(0001) with 6.0 NH₂ and 6.0 NH per nm²: SiH₂L₂ binds at N–H and loses L as HL, changing the ligand L", "Core levels after a step on β-Si₃N₄(0001) with 6.0 NH₂ and 6.0 NH per nm²: a precursor of Si binds at N–H and loses I as HI, changing the rest of the precursor", "Core levels after a step on β-Si₃N₄(0001) with 6.0 NH₂ and 6.0 NH per nm²: SiH₂I₂ binds at N–H and loses L as HL, changing which ligand L reacts", "Core levels after a step on β-Si₃N₄(0001) with 6.0 NH₂ and 6.0 NH per nm²: SiH₂I₂ loses one I after another, the first as it arrives from the gas, changing the number of ligands already lost"], "slab": "The slab was cut from the bulk crystal, with five atomic planes. Its lowest layers are held at the bulk's places, and their cut bonds are capped with H. Its top was annealed with the learned potential PET-MAD-S 1.6, and r²SCAN+rVV10 then chose among several forms. Here its cell has 46 Si, 69 N, 46 H and I in all, on 1.50 nm², which makes 0.67 of the added species per nm². The crystal's own narrow channels run straight through the slab, to its held back.", "definition": "A binding energy is the energy that takes one electron out of that atom's core shell, with the other electrons relaxed and the nuclei held, as in the main line of an X-ray photoelectron spectrum (XPS). It counts from the clean face's vacuum level, with the substrate's own lines held where they are on the clean face, as spectra are aligned in practice. A measured spectrum counts from the sample's Fermi level, and so lies several eV lower, so it's the distances between the lines here, the substrate's included, that compare with one. A shift is this line less the other, so that a positive one is a higher binding energy. Its initial-state part is the change in the depth of the shell's Kohn–Sham level without a hole, and its final-state part is the rest, which is negative where the hole is better screened. Satellites, multiplets and vibrations are left out.", "method": "Plane-wave PAW DFT in VASP 6.6.1, in r²SCAN, HSE06 and PBEsol, all on that one structure, with a cutoff of 450 eV, real-space projectors, Gaussian smearing of 0.05 eV, the Γ point, and the Coulomb kernel cut off across the vacuum. The PAW files are Si_GW, N_GW, H and I. Each energy is the difference of two self-consistent total energies, with and without the hole (ΔSCF). The hole is spherical and has no spin, and the rest of the core is frozen. The runs have no spin. The electron leaves the slab. Our own classical correction turns the thin slab, with a hole in every cell, into a thick solid with one hole. It treats the hole as a charge in a layered dielectric (after Komsa and Pasquarello, Phys. Rev. Lett. 110, 095505, 2013), whose permittivity is the slab's own answer to a field in r²SCAN. With a hole the bands' fillings are held, with few or no empty bands, so VASP's warnings of too few bands and of their order are expected. The energy is minimised until a step gains under 3 meV, or for at most 16 steps (twice, if those still gain over 30), in PBEsol from the ground state's orbitals, and then in each other functional from the last one's. That aims at the state which grows out of the ground state, though where the hole pulls an empty level down, electrons can drift into it. Charges are Bader's, from critic2, and count the hole's own. They're only a rough guide to a shift, since a hole makes its atom's basin swell, and the border between two atoms of one element moves easily. So a species' gain of Bader electrons overstates what the hole draws from the slab, most of all where its atom is bonded to the surface. A bond here is a distance within about 0.4 Å of the sum of two covalent radii. For H that is 0.3 Å, so a line's fragment may be named without an H that bridges to the surface.", "scale": "The calculation gives only differences, so each functional is made to match one measured line of each element, which no shift depends on: Si 2p3/2 at 107.1 eV in SiH4 gas (our estimate from the 107.3 eV that Ozaki et al., 2016 give for Si 2p, which we take for the doublet's centre); I 3d5/2 at 627.56 eV in HI gas (as given by Beach, 1985); N 1s at 405.52 eV in NH3 gas (as given by Jana and Herbert, 2023).", "known_errors": "Our lab check was on OH, water and small molecules on oxides, half of them on TiO₂. r²SCAN missed 14 measured shifts between two lines of one element in one sample by 0.30 eV on average, or 11% of their mean size (HSE06 by 0.31 eV and PBEsol by 0.29 eV), and by 1.1 at most, and had the right sign in 14 of the 14 of 0.2 eV or more. It missed 4 distances between lines of unlike elements by 0.34 eV on average, or 0.16% (HSE06 by 0.26 eV and PBEsol by 0.53 eV), and by 0.5 at most. That met our own marks. It had no case like this one, with such a species on this sort of substrate, so these values' errors may be larger. On the molecules by which we chose the PAW files, r²SCAN's shifts differed on average from those of all-electron PySCF, whose whole core relaxes, by 0.18 eV for Si (7%; 6 molecules; 0.11 eV in the final-state part alone), 0.05 eV for I (1%; 3 molecules; 0.32 eV in the final-state part alone) and 0.04 eV for N (1%; 8 molecules; 0.02 eV in the final-state part alone). In tests on a few insulators and semiconductors, a line moved by 0.03 eV on average and 0.16 at most with the holes twice as far apart, at the same coverage (21 holes, in PBEsol); by 0.03 eV on average and 0.10 at most with a thicker slab (9 holes, in PBEsol); by 0.01 eV on average and 0.08 at most with a finer k-mesh (15 holes, in PBEsol); by 0.03 eV on average and 0.13 at most with a cutoff of 600 eV and exact projectors (9 holes, in r²SCAN). Between our thin slabs of one compound, the distance of the substrate's own lines from each other varies by up to about 0.4 eV (0.7 in SrTiO₃). No shift of a surface species from a free molecule was checked against measurements, and such a one also has the error of the face's vacuum level. The lines are for this coverage, and include the field of the species in the other cells. In three PBEsol tests outside metals, a quarter of the coverage moved a line by 0.14 to 0.37 eV, or 14 to 27% of the species' change to the vacuum level. A line also depends on its structure: bonds 0.02 Å shorter moved one molecule's Hf 4f by 0.22 eV.", "substrate": {"about": "Its own lines are of a hole on one atom near the clean slab's middle, which is only 4 Å under its outermost atoms, moved by their initial-state shifts to the mean of that element's atoms there.", "binding_energy_eV": {"Si 2p3/2": {"r²SCAN": 104.67, "HSE06": 104.68, "PBEsol": 104.55}, "N 1s": {"r²SCAN": 400.42, "HSE06": 400.44, "PBEsol": 400.55}}, "standard_deviation_of_those_atoms'_levels_in_r²SCAN_eV": {"Si": 0.05, "N": 0.1}, "electronic_permittivity_in_the_slab's_middle_in_r²SCAN": 4.1, "change_of_the_vacuum_level_from_the_clean_face's_in_r²SCAN_eV": 0.56}, "lines": [{"line": "Si 2p3/2", "atom": "Si1", "which_is": "Si in H2ISi, bonded to 2 H and I, and to N of the surface", "atoms_like_it_with_itself": 1, "bond_lengths_ang": {"H": [1.48, 1.48], "I": [2.5], "surface N": [1.68]}, "height_over_the_clean_face's_outermost_heavy_atom_ang": 1.6, "binding_energy_eV": {"r²SCAN": 105.66, "HSE06": 105.72, "PBEsol": 105.56}, "shifts": [{"from": "the substrate's own line", "eV": {"r²SCAN": 0.99, "HSE06": 1.04, "PBEsol": 1.01}, "initial-state_part_in_r²SCAN_eV": 0.77, "final-state_part_in_r²SCAN_eV": 0.22}, {"from": "free SiH2I2's Si bonded to 2 H and 2 I", "eV": {"r²SCAN": -2.36, "HSE06": -2.35, "PBEsol": -2.41}, "initial-state_part_in_r²SCAN_eV": -1.63, "final-state_part_in_r²SCAN_eV": -0.73}], "in_r²SCAN": {"bader_charge_without_and_with_the_hole_e": [2.65, 1.85], "species'_gain_of_bader_electrons_with_the_hole": 0.37, "correction_for_the_hole's_images_already_included_eV": 2.34}}, {"line": "I 3d5/2", "atom": "I2", "which_is": "I in H2ISi, bonded to Si", "atoms_like_it_with_itself": 1, "bond_lengths_ang": {"Si": [2.5]}, "height_over_the_clean_face's_outermost_heavy_atom_ang": 2.7, "binding_energy_eV": {"r²SCAN": 624.49, "HSE06": 624.49, "PBEsol": 624.47}, "shifts": [{"from": "free SiH2I2's I bonded to Si", "eV": {"r²SCAN": -2.15, "HSE06": -2.15, "PBEsol": -2.18}, "initial-state_part_in_r²SCAN_eV": -1.2, "final-state_part_in_r²SCAN_eV": -0.95}], "in_r²SCAN": {"bader_charge_without_and_with_the_hole_e": [-0.62, 0.1], "species'_gain_of_bader_electrons_with_the_hole": 0.17, "correction_for_the_hole's_images_already_included_eV": 2.43}}, {"line": "N 1s", "atom": "N3", "which_is": "surface N bonded to H and Si, and to Si of the species", "atoms_like_it_with_itself": 1, "bond_lengths_ang": {"H": [1.03], "Si": [1.74], "species Si": [1.68]}, "hydrogen_bonds": ["donated to N, 1.89 Å from the H"], "height_over_the_clean_face's_outermost_heavy_atom_ang": 0.0, "binding_energy_eV": {"r²SCAN": 401.55, "HSE06": 401.57, "PBEsol": 401.62}, "shifts": [{"from": "the substrate's own line", "eV": {"r²SCAN": 1.13, "HSE06": 1.14, "PBEsol": 1.07}, "initial-state_part_in_r²SCAN_eV": 0.78, "final-state_part_in_r²SCAN_eV": 0.35}], "in_r²SCAN": {"bader_charge_without_and_with_the_hole_e": [-2.04, -1.61], "correction_for_the_hole's_images_already_included_eV": 2.18}}], "agreement_of_the_functionals": {"shifts_whose_sign_they_agree_on": 4, "shifts_whose_sign_they_disagree_on": 0, "their_mean_span": "0.05 eV, or 3% of the shifts' mean size"}, "clean_face's_top_atoms'_binding_energies_in_r²SCAN_eV": ["N bonded to 2 H and Si, 0.0 Å deep: 402.16", "Si bonded to 4 N, 1.4 Å deep: 104.83", "N bonded to H and 2 Si, 1.5 Å deep: 400.95", "N bonded to 3 Si, 1.2 Å deep: 400.59", "Si bonded to 4 N, 2.9 Å deep: 104.71", "N bonded to 3 Si, 2.9 Å deep: 400.64"], "structure": {"about": "In Å, with z along the outward normal. The atoms with lines are numbered, and the rest of the species and the slab's nearest atoms follow.", "cell_ang": [[13.158, 0.0, 0.0], [-6.579, 11.395, 0.0], [0.0, 0.0, 22.0]], "atoms": ["Si1 0.00 0.00 0.00", "I2 2.23 0.37 1.07", "N3 0.06 -0.40 -1.63", "H -0.72 1.27 0.24", "H -0.58 -1.10 0.80", "H 0.02 -1.41 -1.86", "Si -0.35 0.53 -3.04", "H -1.26 3.17 -0.77", "H 2.38 0.13 -2.38", "N 0.31 2.10 -2.85", "N 0.33 -2.78 -3.11", "N -2.04 0.75 -3.12", "N 0.07 -0.33 -4.49", "H 1.13 -2.92 -2.49", "N -1.74 3.41 -1.63", "H 2.07 2.89 -0.77", "H -2.38 1.43 -2.44", "H 4.22 0.35 -1.42", "H -3.13 -0.35 -1.50", "N 2.68 0.76 -3.12", "Si 0.80 -1.90 -4.50"]}, "run_times": ["the ground state of a slab in VASP, in PBEsol and then r²SCAN and then HSE06, with its answer to a field (162 atoms): 1,491 s on 16 vCPUs (Intel Xeon).", "a core hole of a slab in VASP, in PBEsol and then r²SCAN and then HSE06, 3 runs (162 atoms): 733 to 1,021 s each on 16 vCPUs (AMD EPYC)."]}